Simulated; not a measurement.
{"formula": "Sr5Bi2Te2S6", "space_group": "P-3m1", "property": "electronic permittivity and Born charges", "method": {"name": "HSE06 perturbation theory, with the ions held, on the structure from r²SCAN+rVV10", "program": "dft", "known_error": "In our tests of HSE06 on 19 crystals without moments, the electronic permittivity was typically 2% from the measured one, and at worst 35% too low."}, "notes": ["The indices and the reflectance, at normal incidence, hold well below the gap and above the vibrations, and the polarisability is by Clausius and Mossotti's relation. A single permittivity is a mean over directions, and the single index and the reflectance follow from the mean electronic permittivity. The principal indices are listed lowest first, and the birefringence is their spread.", "Tensors have x along a and y in the plane of a and b, and a Born tensor is that of the atom at its site's listed position, with a row for each direction of the field. An element's sites are numbered in the structure's order.", "The structure's stability wasn't tested in HSE06.", "The remaining notes are on the crystal's structure and ground state.", "The ground state's two gaps alone don't show whether spin–orbit coupling has inverted the bands.", "Without spin–orbit coupling, the gap in r²SCAN+rVV10 of a compound of Pb, Bi or Po can be far wider than the real one, as it is in PbTe and Bi₂Te₃.", "With spin–orbit coupling a gap in r²SCAN+rVV10 is usually too narrow, unless the bands are inverted, so it needn't be nearer the real one than the gap without."], "caution": "Some of these results are doubtful; see the notes after them.", "structure": {"cell": {"a": 4.259, "c": 27.577}, "sites": [["Sr", "1a", 0, 0, 0], ["Sr", "2d", "1/3", "2/3", 0.1258], ["Sr", "2d", "1/3", "2/3", 0.7483], ["Bi", "2c", 0, 0, 0.3782], ["Te", "2d", "1/3", "2/3", 0.5577], ["S", "2c", 0, 0, 0.1887], ["S", "2d", "1/3", "2/3", 0.3132], ["S", "2d", "1/3", "2/3", 0.9371]], "relaxed_in": "r²SCAN+rVV10", "starting_structure": "a calculated one, made by putting other elements into a structure from the Materials Project or the Crystallography Open Database and relaxing it with the learned potential PET-OMat"}, "values": {"electronic_permittivity": 7.13, "refractive_index": 2.67, "principal_refractive_indices": [2.331, 2.825, 2.825], "birefringence": 0.494, "reflectance_below_the_gap": 0.207, "electronic_polarisability_Å3_per_formula_unit": 69.4, "electronic_permittivity_tensor": [[7.98, 0, 0], [0, 7.98, 0], [0, 0, 5.43]], "born_charges_e": [{"site": "Sr1", "mean": 2.58, "tensor": [[2.36, 0, 0], [0, 2.36, 0], [0, 0, 3.04]]}, {"site": "Sr2", "mean": 2.58, "tensor": [[2.36, 0, 0], [0, 2.36, 0], [0, 0, 3.03]]}, {"site": "Sr3", "mean": 2.53, "tensor": [[2.35, 0, 0], [0, 2.35, 0], [0, 0, 2.89]]}, {"site": "Bi", "mean": 4.16, "tensor": [[5.49, 0, 0], [0, 5.49, 0], [0, 0, 1.5]]}, {"site": "Te", "mean": -1.8, "tensor": [[-2.51, 0, 0], [0, -2.51, 0], [0, 0, -0.4]]}, {"site": "S1", "mean": -2.62, "tensor": [[-2.42, 0, 0], [0, -2.42, 0], [0, 0, -3.01]]}, {"site": "S2", "mean": -3.56, "tensor": [[-4.09, 0, 0], [0, -4.09, 0], [0, 0, -2.5]]}, {"site": "S3", "mean": -2.59, "tensor": [[-2.36, 0, 0], [0, -2.36, 0], [0, 0, -3.03]]}]}, "ground_state": {"method": "r²SCAN+rVV10", "program": "dft", "energy_above_hull_meV_per_atom": 9, "magnetic_order": "none"}, "notes_on_the_results": {"notes": ["Those differ slightly, which adds to the error of any difference between the runs, and can by itself fail a check.", "The field's k-mesh was a little too coarse. So HSE06's response is corrected by two thirds of the change that r²SCAN shows from that mesh to a converged one, since HSE06's electronic permittivity changed by about that share in our tests. Uncorrected, the mean electronic permittivity is 6.99.", "Where the gap without exact exchange is narrow or closed, as it is here, HSE06's electronic permittivity can be far off. In our test on PbS, as HSE06 relaxed it, it was 24% too low.", "Spin–orbit coupling more than halves the gap in r²SCAN+rVV10, so these values, which leave it out, may be far off."]}, "run_times": {"this_property": ["HSE06 single point (15 atoms, 25 k-points): 20 s on 16 vCPUs (AMD EPYC).", "HSE06 DFPT permittivity and Born charges with their ground state (15 atoms, 25 k-points): 8.0 min on 32 vCPUs (AMD EPYC).", "r²SCAN DFPT permittivity and Born charges with their ground state (15 atoms, 25 k-points): 51 s on 16 vCPUs (AMD EPYC).", "r²SCAN DFPT permittivity and Born charges with their ground state (15 atoms, 144 k-points, further k-points of its own for the field's response): 58 s on 16 vCPUs (AMD EPYC).", "Together these used 4.8 vCPU-hours."]}}